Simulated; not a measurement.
{"formula": "HoPO4", "space_group": "I4_1/amd", "property": "the optical frequencies, with the atoms that move in each", "method": {"name": "lattice dynamics at Γ, starting from the crystal as relaxed in vdW-DF-cx", "program": "VASP 6.6.1", "run_in": "vdW-DF-cx", "as_run": ["VASP calculated the vibrations at Γ from displacements in vdW-DF-cx, for the relaxed crystal."], "in_general": "The harmonic frequencies at the zone centre of the primitive cell are calculated in the ground state's own method and magnetic order, for a metal or an insulator. They leave out the longitudinal shift, anharmonicity and the rest of the zone, so they can't show that a crystal is stable. Against 15 or more crystals' measurements, r²SCAN's and HSE06's highest frequency was typically 2 or 3% off, more if soft. Our DFT code gives the force constants, or VASP the forces on displaced atoms, from which our own scripts take them. The scripts impose the crystal's symmetry and the acoustic sum rule, and find the modes.", "caveats": ["Our PAW files hold the 4f electrons of Ho in the core, as those of a trivalent ion, so its 4f moments and levels are left out unless a method treats that shell by name."]}, "notes": ["VASP calculated the vibrations at Γ from displacements in vdW-DF-cx, for the relaxed crystal."], "values": {"lowest_optical_vibration_at_Γ_in_cm⁻¹": 102, "highest_vibration_at_Γ_without_the_longitudinal_shift_in_cm⁻¹": 1038}, "structure": {"origin_choice": 2, "cell": {"a": 6.861, "c": 6.002}, "sites": [["Ho", "4a", 0, 0.75, 0.125], ["P", "4b", 0, 0.25, 0.375], ["O", "16h", 0, 0.0736, 0.2135]], "relaxed_in": "vdW-DF-cx", "starting_structure": "a measured one from the Crystallography Open Database"}, "notes_on_the_results": {"notes": ["Optical vibrations at Γ in cm⁻¹, each with the element that has the largest share of its kinetic energy: 102 (100% O), 129 (×2, 72% Ho), 141 (94% Ho), 179 (×2, 72% O), 199 (×2, 50% O), 224 (100% O), 266 (55% O), 299 (×2, 72% O), 304 (66% O), 308 (100% O), 333 (×2, 95% O), 396 (100% O), 469 (100% O), 492 (×2, 71% O), 540 (100% O), 550 (×2, 78% O), 609 (65% O), 631 (70% O), 958 (100% O), 967 (×2, 59% O), 971 (100% O), 996 (×2, 60% O), 1036 (56% O), 1038 (61% O). In a polar crystal these are the transverse frequencies.", "Each element's frequency in cm⁻¹, if one of its atoms moved in every primitive cell, all in step, with the other atoms held, as a root mean square over sites and directions: Ho 155, P 715 and O 581. The root mean square of all the frequencies at Γ, with the three acoustic ones as zero, is 560 cm⁻¹."]}, "run_times": {"this_calculation": ["VASP, vdW-DF-cx forces in one displaced cell for Γ phonons, 8 runs (12 atoms, 4×4×4 k-mesh): 65 s to 4.5 min each on 16 vCPUs, summing to 14 min."]}}